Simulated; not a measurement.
{"material": "amorphous SiO₂/largely crystalline HfO₂ with an oxide layer of 75% Ga and 25% Te", "family": "dipole layers between amorphous silica and largely crystalline hafnia", "design": {"dopant": "Te", "codopant": "Ga", "share": 75}, "added_cations_1e14_per_cm2": {"Ga": 5.44, "Te": 1.81}, "method": "Learned potentials made this structure. NEP89 quenched the two films, and PET-MAD relaxed them, and then, with every mass set to 25 u, melted the middle of the stack at 5000 K, held it at 3200 K for 4.5 ps, cooled it to 1400 K in 9 ps and then to 100 K, and relaxed it. r²SCAN at 500 eV (PAW, Γ point, dipole correction) then relaxed it for up to 12 steps, towards 0.12 eV/Å. Atoms tagged 0 stayed where the potentials put them, and those tagged 2 moved as one body. The undoped stacks' and crystalline oxides' values were calculated beforehand in the DFT code, with the same PAW files. A threshold shift is the vacuum step of a blank, which is the same stack with a layer of HfO₂, less this stack's.", "check_against_measurements": "This method missed its check: for six elements, differences between mean shifts were 0.32 V off, where 0.25 was allowed and predicting no change gives 0.44. That supports a large change's direction, and not its size. The other quantities are unchecked. No measured shift was compared for Ga. No measured shift was compared for Te.", "limits": "There is no silicon channel, gate metal or fixed charge, and the layer was put at the interface by hand. The potentials have no explicit long-range electrostatics. PET-MAD's energies favour large dipoles more than r²SCAN's do, so it probably exaggerates differences between layers. The slab's free faces can set its gap. The melt's height is fixed by an assumed volume for each oxide, which the added thickness mostly repeats.", "note": "This is one small glass. Its step scatters from glass to glass by 0.6 to 1.2 V, depending on the layer, so only the mean of many is a prediction. A state's shares are as the DFT code divides it among the atoms, and another division would give other shares.", "zero_of_the_shifts": "The blank only adds HfO₂ to HfO₂, which should shift nothing, yet its vacuum step lies 0.26 ± 0.05 V from that of the stack with no layer, for an unknown cause. So the zero of these shifts is unsure by about that much, and those from the blank were mostly more negative than the measured ones. This layer's mean shift is negative from the blank and positive from the stack with no layer, so the calculation doesn't show which way it moves a threshold.", "threshold_shift_of_all_cells_V": {"mean": -0.071, "standard_error": 0.067, "cells": 128, "mean_from_the_stack_with_no_layer": 0.193}, "r2SCAN": {"vacuum_step_hafnia_less_silica_eV": -2.015, "slab_gap_eV": 3.562, "highest_filled_state_shares": {"O": 0.95, "Si": 0.03, "Hf": 0.0, "Ga": 0.01, "Te": 0.0}, "lowest_empty_state_shares": {"O": 0.42, "Si": 0.0, "Hf": 0.1, "Ga": 0.01, "Te": 0.46}, "threshold_shift_V": 0.19, "largest_force_left_eV_per_angstrom": 0.108, "dopants": {"Ga": {"effective_coordination_number": 3.85, "oxygen_bond_angstrom": 1.845, "share_of_its_oxygens_on_Si": 0.18, "share_of_its_oxygens_on_Hf": 0.77}, "Te": {"effective_coordination_number": 2.99, "oxygen_bond_angstrom": 1.87, "share_of_its_oxygens_on_Si": 0.17, "share_of_its_oxygens_on_Hf": 0.83}}, "Si_O_Si_bridges": 45, "oxygens_on_one_Si": 6, "O_O_bonds": 0}, "structure_from_the_learned_potentials": {"cell_angstrom": [10.5, 10.5, 29.0], "elements": "O Si O O O O O O Si Si O O O Si O O O Si O O Si O O O Si Si O Si Si Si Si O O O O O O Si Si O Si O Si O O O O O Si Si O O O Si O O O Si O O Si O Si O O Si Si O O O O O Hf O O O Hf O O O O O O O O O Hf O Hf O O O O O O O Hf O O O O O Hf O Hf O O O Hf O Hf Hf Hf O O O Hf O Hf Hf O O O Hf Hf O Hf O Hf O O Hf O O O Hf O Hf Hf Hf O Hf O O O O Ga O Te O O O O Te O O O Ga O Ga Ga Ga O Ga O", "tags": "110000110001111101010001101100011000100010010101110001001001010101101000212111222211222212122122111221111212222212121111211221222122111112122111111111111111111111111", "positions_angstrom": [[10.269, 4.231, 12.001], [0.735, 1.225, 9.303], [7.84, 9.416, 5.702], [8.157, 5.403, 7.491], [1.144, 0.239, 5.948], [3.814, 4.537, 5.689], [6.153, 9.0, 10.555], [6.549, 1.009, 9.842], [5.002, 1.686, 6.224], [2.759, 5.348, 6.652], [5.724, 2.92, 5.478], [3.16, 4.15, 14.249], [4.191, 10.464, 9.538], [3.242, 0.33, 10.814], [7.518, 4.794, 11.612], [6.089, 6.894, 12.19], [7.448, 3.324, 8.999], [9.102, 5.157, 11.355], [1.737, 1.59, 8.07], [3.251, 9.656, 11.859], [8.158, 5.497, 5.863], [0.932, 2.723, 5.75], [3.029, 6.828, 6.07], [9.314, 5.095, 9.758], [9.495, 8.225, 11.798], [9.995, 9.21, 8.754], [9.808, 8.654, 10.261], [0.968, 3.223, 11.519], [6.322, 9.556, 6.268], [4.019, 7.942, 6.686], [8.679, 4.283, 8.541], [5.512, 5.79, 9.948], [9.4, 6.626, 11.896], [1.177, 5.092, 6.55], [6.14, 9.698, 7.886], [0.122, 8.522, 5.705], [1.311, 2.306, 12.801], [4.744, 5.787, 8.548], [5.435, 4.437, 5.932], [9.903, 0.354, 8.803], [6.017, 5.449, 11.463], [5.652, 0.36, 5.607], [0.051, 3.935, 6.328], [4.904, 4.371, 12.03], [9.838, 3.474, 7.723], [4.889, 3.214, 9.801], [8.956, 8.503, 7.741], [1.711, 0.412, 10.3], [1.073, 8.468, 14.15], [6.12, 2.402, 9.116], [4.578, 7.365, 8.122], [5.369, 8.294, 5.854], [9.338, 4.465, 5.374], [6.444, 8.497, 12.092], [8.583, 6.984, 5.463], [2.973, 9.179, 6.595], [0.297, 2.495, 10.211], [1.333, 9.26, 6.552], [5.412, 1.902, 7.769], [2.433, 3.88, 11.05], [9.041, 8.372, 6.12], [5.652, 9.238, 13.294], [1.845, 1.586, 6.451], [8.053, 8.788, 12.306], [5.596, 4.886, 7.495], [3.973, 3.317, 11.141], [5.777, 10.111, 9.433], [3.397, 1.702, 6.041], [0.194, 8.687, 12.795], [3.217, 5.222, 8.234], [0.969, 8.95, 8.109], [6.674, 5.241, 5.234], [6.465, 7.757, 23.34], [3.788, 1.739, 11.558], [10.421, 6.018, 23.713], [1.118, 9.972, 14.884], [7.836, 9.507, 18.208], [9.379, 2.532, 20.06], [2.363, 9.515, 23.76], [5.168, 9.506, 23.71], [2.681, 4.259, 21.936], [10.462, 4.27, 21.75], [6.217, 3.747, 17.827], [1.34, 7.807, 17.98], [2.364, 6.009, 23.754], [7.937, 0.76, 21.949], [6.463, 0.758, 23.336], [7.609, 9.511, 23.766], [0.007, 4.321, 19.533], [10.468, 0.762, 21.753], [7.784, 9.848, 16.09], [10.413, 2.522, 23.704], [2.687, 0.76, 21.945], [6.589, 9.524, 19.815], [5.218, 7.752, 21.751], [7.94, 7.764, 21.955], [2.745, 9.395, 18.416], [3.588, 4.247, 18.365], [6.613, 2.397, 19.909], [5.211, 4.256, 21.744], [2.357, 2.514, 23.755], [4.016, 9.426, 16.495], [5.362, 0.785, 19.674], [8.993, 7.693, 18.174], [2.454, 2.339, 14.426], [10.47, 7.776, 21.76], [1.17, 0.218, 17.646], [7.934, 4.266, 21.943], [3.802, 6.009, 22.227], [7.604, 2.511, 23.755], [9.052, 6.014, 22.239], [1.214, 4.263, 23.333], [2.669, 5.984, 18.556], [5.217, 0.753, 21.748], [1.328, 9.564, 19.856], [5.166, 6.002, 23.705], [5.43, 7.743, 19.654], [3.714, 0.752, 18.331], [0.068, 7.805, 19.663], [4.614, 0.839, 16.327], [5.162, 2.51, 23.702], [6.305, 0.762, 17.806], [1.319, 6.028, 20.03], [1.219, 7.764, 23.343], [1.214, 0.763, 23.338], [6.534, 5.993, 19.478], [3.803, 9.51, 22.232], [7.609, 6.007, 23.764], [9.047, 2.515, 22.23], [9.054, 0.739, 18.221], [10.419, 9.522, 23.724], [3.798, 2.51, 22.225], [4.058, 2.478, 20.079], [0.8, 2.143, 15.598], [4.044, 9.423, 20.05], [7.772, 2.585, 18.196], [3.313, 2.333, 16.452], [6.459, 4.259, 23.332], [0.038, 0.781, 19.602], [9.056, 9.515, 22.244], [2.688, 7.762, 21.948], [5.318, 4.156, 19.547], [1.22, 2.553, 19.128], [9.325, 6.07, 20.138], [8.807, 4.373, 18.291], [0.741, 5.177, 17.756], [2.886, 2.522, 18.328], [8.308, 2.218, 16.172], [0.094, 0.509, 16.106], [5.194, 6.583, 15.315], [6.376, 8.08, 17.737], [3.592, 0.654, 14.454], [5.991, 1.425, 14.992], [7.753, 0.876, 14.968], [9.298, 9.49, 20.032], [2.669, 6.159, 16.397], [3.924, 7.62, 18.227], [0.873, 6.558, 16.517], [4.12, 6.024, 20.122], [8.142, 6.075, 18.653], [4.991, 7.854, 16.54], [3.738, 5.604, 15.042], [0.257, 7.414, 15.092], [3.841, 9.507, 13.527], [2.653, 8.136, 14.039]]}, "structure_after_r2SCAN": {"cell_angstrom": [10.5, 10.5, 29.0], "elements": "O Si O O O O O O Si Si O O O Si O O O Si O O Si O O O Si Si O Si Si Si Si O O O O O O Si Si O Si O Si O O O O O Si Si O O O Si O O O Si O O Si O Si O O Si Si O O O O O Hf O O O Hf O O O O O O O O O Hf O Hf O O O O O O O Hf O O O O O Hf O Hf O O O Hf O Hf Hf Hf O O O Hf O Hf Hf O O O Hf Hf O Hf O Hf O O Hf O O O Hf O Hf Hf Hf O Hf O O O O Ga O Te O O O O Te O O O Ga O Ga Ga Ga O Ga O", "tags": "110000110001111101010001101100011000100010010101110001001001010101101000212111222211222212122122111221111212222212121111211221222122111112122111111111111111111111111", "positions_angstrom": [[10.261, 4.191, 12.013], [0.728, 1.226, 9.287], [7.84, 9.416, 5.702], [8.157, 5.403, 7.491], [1.144, 0.239, 5.948], [3.814, 4.537, 5.689], [6.136, 8.945, 10.518], [6.6, 0.97, 9.826], [5.002, 1.686, 6.224], [2.759, 5.348, 6.652], [5.724, 2.92, 5.478], [3.104, 3.701, 14.083], [4.213, 10.489, 9.552], [3.224, 0.267, 10.814], [7.5, 4.667, 11.607], [6.13, 6.805, 12.141], [7.448, 3.324, 8.999], [9.073, 5.083, 11.36], [1.737, 1.59, 8.07], [3.189, 9.495, 11.74], [8.158, 5.497, 5.863], [0.932, 2.723, 5.75], [3.029, 6.828, 6.07], [9.306, 5.075, 9.769], [9.452, 8.16, 11.768], [9.995, 9.21, 8.754], [9.799, 8.631, 10.256], [0.916, 3.14, 11.505], [6.322, 9.556, 6.268], [4.019, 7.942, 6.686], [8.679, 4.283, 8.541], [5.484, 5.703, 9.955], [9.303, 6.571, 11.876], [1.177, 5.092, 6.55], [6.14, 9.698, 7.886], [0.122, 8.522, 5.705], [1.14, 2.096, 12.707], [4.744, 5.787, 8.548], [5.435, 4.437, 5.932], [9.903, 0.354, 8.803], [6.011, 5.349, 11.456], [5.652, 0.36, 5.607], [0.051, 3.935, 6.328], [4.88, 4.317, 12.072], [9.838, 3.474, 7.723], [4.899, 3.089, 9.898], [8.956, 8.503, 7.741], [1.705, 0.428, 10.294], [1.037, 8.023, 14.055], [6.136, 2.368, 9.122], [4.578, 7.365, 8.122], [5.369, 8.294, 5.854], [9.338, 4.465, 5.374], [6.432, 8.404, 12.034], [8.583, 6.984, 5.463], [2.973, 9.179, 6.595], [0.251, 2.502, 10.16], [1.333, 9.26, 6.552], [5.412, 1.902, 7.769], [2.414, 3.76, 11.1], [9.041, 8.372, 6.12], [5.587, 9.076, 13.242], [1.845, 1.586, 6.451], [8.023, 8.757, 12.28], [5.596, 4.886, 7.495], [3.959, 3.214, 11.222], [5.787, 10.098, 9.426], [3.397, 1.702, 6.041], [0.143, 8.56, 12.8], [3.217, 5.222, 8.234], [0.969, 8.95, 8.109], [6.674, 5.241, 5.234], [6.303, 7.268, 23.176], [3.756, 1.633, 11.674], [10.26, 5.53, 23.55], [1.151, 9.332, 15.082], [7.645, 9.029, 18.016], [9.202, 2.042, 19.893], [2.202, 9.026, 23.597], [5.006, 9.017, 23.546], [2.52, 3.771, 21.773], [10.301, 3.782, 21.586], [6.043, 3.279, 17.669], [1.16, 7.33, 17.779], [2.202, 5.52, 23.591], [7.776, 0.272, 21.785], [6.302, 0.269, 23.173], [7.448, 9.022, 23.602], [-0.154, 3.836, 19.356], [10.307, 0.273, 21.589], [7.545, 9.417, 15.913], [10.252, 2.033, 23.54], [2.526, 0.271, 21.782], [6.426, 9.05, 19.642], [5.057, 7.263, 21.588], [7.779, 7.276, 21.792], [2.563, 8.924, 18.26], [3.415, 3.768, 18.235], [6.435, 1.924, 19.748], [5.049, 3.768, 21.58], [2.196, 2.025, 23.592], [3.892, 8.981, 16.339], [5.19, 0.302, 19.515], [8.813, 7.212, 18.01], [2.323, 1.931, 14.286], [10.309, 7.287, 21.597], [0.958, -0.21, 17.561], [7.773, 3.777, 21.78], [3.64, 5.52, 22.063], [7.443, 2.022, 23.591], [8.891, 5.526, 22.076], [1.052, 3.774, 23.169], [2.515, 5.508, 18.386], [5.055, 0.264, 21.585], [1.17, 9.051, 19.709], [5.005, 5.513, 23.542], [5.262, 7.265, 19.488], [3.519, 0.276, 18.183], [-0.1, 7.323, 19.49], [4.438, 0.405, 16.186], [5.001, 2.021, 23.538], [6.116, 0.3, 17.658], [1.15, 5.552, 19.847], [1.058, 7.276, 23.18], [1.053, 0.275, 23.174], [6.374, 5.513, 19.324], [3.642, 9.021, 22.068], [7.448, 5.519, 23.6], [8.886, 2.026, 22.066], [8.87, 0.249, 18.053], [10.258, 9.034, 23.56], [3.636, 2.022, 22.062], [3.881, 1.991, 19.922], [0.635, 1.58, 15.39], [3.878, 8.936, 19.884], [7.593, 2.105, 18.028], [3.127, 1.897, 16.325], [6.298, 3.77, 23.168], [-0.15, 0.292, 19.444], [8.895, 9.026, 22.08], [2.527, 7.274, 21.784], [5.157, 3.685, 19.388], [1.047, 2.094, 18.993], [9.152, 5.587, 19.974], [8.636, 3.888, 18.13], [0.578, 4.694, 17.574], [2.709, 2.046, 18.201], [8.144, 1.729, 16.022], [-0.055, -0.02, 15.973], [5.067, 6.182, 15.11], [6.209, 7.591, 17.578], [3.404, 0.235, 14.344], [5.816, 1.058, 14.899], [7.547, 0.444, 14.79], [9.136, 9.008, 19.865], [2.554, 5.655, 16.227], [3.755, 7.153, 18.056], [0.748, 6.056, 16.324], [3.954, 5.558, 19.955], [7.98, 5.591, 18.488], [4.834, 7.405, 16.373], [3.643, 5.171, 14.856], [0.218, 6.84, 14.82], [3.744, 9.141, 13.386], [2.605, 7.704, 13.803]]}, "run_times": ["melt and quench of 2 cells with the learned potential PET-MAD, 64 runs (165 atoms): 2,039 to 6,008 s each on 4 vCPUs (AMD EPYC, Intel Xeon).", "r²SCAN relaxation, 128 runs (165 atoms): 120 to 684 s each on 16 vCPUs (AMD EPYC, Intel Xeon).", "HSE06 single point, 4 runs (165 atoms): 611 to 783 s each on 16 vCPUs (AMD EPYC)."]}